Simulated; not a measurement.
{"formula": "PtGeS", "space_group": "Pca2_1", "property": "band gap", "method": {"name": "HSE06, without phonons or spin–orbit coupling, but for the values that name the coupling", "program": "dft", "known_error": "In our tests on nine compounds of Pd, Pt or Ir without moments, none an oxide, fluoride or chloride, HSE06 missed the measured gap by 0.3 eV on average, either way."}, "notes": ["HSE06's band edges were sought on its k-mesh, at points where the ground state's bands lie at or near their edges, and where its own levels pointed to a narrower gap. So a place that symmetry doesn't fix is usually taken from those bands, and is only rough.", "The change that spin–orbit coupling makes to the gap is from HSE06 made self-consistent with it.", "Coordinates of k are in the reciprocal axes of the conventional cell."], "structure": {"cell": {"a": 5.896, "b": 5.936, "c": 5.868}, "sites": [["Pt", "4a", 0.003, 0.2498, 0], ["Ge", "4a", 0.1132, 0.1317, 0.3864], ["S", "4a", 0.1136, 0.637, 0.1109]], "relaxed_in": "r²SCAN", "starting_structure": "a calculated one from the Materials Project"}, "values": {"band_gap_eV": 1.38, "gap_type": "indirect", "valence_top_at": "near k = (0.4, 0.4, 0)", "conduction_bottom_at": "near k = (0.39, 0.5, 0.38)", "least_direct_gap_eV": 1.96, "least_direct_gap_at": "near k = (0.37, 0.43, 0.31)", "band_gap_with_spin_orbit_eV": 1.4, "least_direct_gap_with_spin_orbit_eV": 1.94}, "ground_state": {"method": "r²SCAN", "program": "dft", "energy_above_hull_meV_per_atom": 0, "band_gap_eV": 1.04, "band_gap_with_spin_orbit_eV": 1.05, "magnetic_order": "none"}, "run_times": {"this_property": ["HSE06 single point with band energies, 3 runs (12 atoms): from 23 s (3×3×3 k-mesh, bands at 3 k-points) to 64 s (5×5×5 k-mesh, bands at 4 k-points) on 16 vCPUs (AMD EPYC), summing to 2.0 min.", "HSE06+SOC single point with band energies (12 atoms, 3×3×3 k-mesh, bands at 3 k-points): 2.9 min on 16 vCPUs (AMD EPYC).", "Together these used 80 vCPU-minutes."]}}